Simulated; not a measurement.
{"subject": "Diffusion of one Rh adatom on bare TaC(100)", "series": ["Adatoms on bare TaC(100), in which the adatom changes", "Rh adatoms on bare faces of compounds and semiconductors, in which the substrate changes"], "substrate": "The cell has Ta₃₆C₃₆ and one adatom, in 9.45 × 9.45 Å at 90°, and is 22.2 Å high. The slab was cut from the bulk crystal, with 4 atomic layers. The lowest 2 are held at the bulk's places. Its lattice constants are r²SCAN+rVV10's. The clean slab was relaxed in each semilocal method, also from one random shake, which found nothing lower by over 0.02 eV.", "method": {"r²SCAN+rVV10": "Plane-wave PAW in the DFT code, with a cutoff of 450 eV (the middle of a smooth one), 4 × 4 k-points shifted off Γ, Gaussian smearing of 0.15 eV extrapolated to zero, and a dipole correction. Sites and saddles were run without spin, unless a test of each found a lower magnetic state. Each site and saddle is converged to 0.03 eV/Å on DFT's own forces, and each saddle's DFT curvature along its path is negative or nearly zero, unless a doubt says otherwise. Forces had an SCF tolerance of 1e-6 eV an atom, which is looser than the default. Each energy had the default, and the program's search for lower electronic states.", "rev-vdW-DF2": "Converged in the same way in the same cell, with a cutoff of 420 eV. Its points began at r²SCAN+rVV10's, and it had no search of its own for other sites or paths.", "RPBE": "Converged in the same way in the same cell, with a cutoff of 420 eV. Its points began at r²SCAN+rVV10's, and it had no search of its own for other sites or paths.", "search": "The learned potential PET-MAD-S v1.6.0, corrected to this case's 9 r²SCAN+rVV10 points, proposed the structures. From 6 unlike places it found 1 site and traced 1 path between sites. Exchange with the surface's atoms isn't covered. Every energy here is DFT's, but which sites a saddle joins, and the stability of each point in other directions, rest on that corrected potential.", "left_out": "The energies have no zero-point or thermal part, and no spin–orbit coupling. The cell is neutral, and the surface has no defects but those named."}, "known_errors": ["Against 87 measured barriers on flat faces, mostly of metals, r²SCAN+rVV10's median error is 26% (0.08 eV), more often too high than too low, which misses our mark of 20%. Between cases that share an adatom or a substrate and differ by over 0.1 eV, it has the right order in 169 of 186 pairs, with a mean error of 47% of the mean difference. The measurements have errors too, and those of different laboratories sometimes differ severalfold. Only 9 of them aren't on metals (Ge(001), Si(001), TiO2(110), graphene), and there the median error is 31% (0.09 eV), or 26% in PBEsol.", "Against 26 measured adsorption energies of metal atoms, nearly all on metals, r²SCAN+rVV10's median error is 26% (0.53 eV; always guessing the measured median gives 15%), and it binds too strongly in 21. That misses our mark of 10%.", "A harder search from other starts, begun on another potential, was made for 19 random cases of this sort (4 slower ones, on the less symmetric faces above all, had not ended, and may do worse). It changed 1 of 18 barriers by over 0.03 eV (+0.12 eV), and 3 more had a value in only one of the searches. Rearranged structures are only met by chance, and it met one over 0.1 eV below the usual search's lowest in 4 of those cases. In one its lowest site was 0.1 eV (3%) lower.", "Thicker or wider slabs of this sort weren't tried with an adatom."], "meanings": "An adsorption energy is from the clean slab and the free atom, and is negative where the atom binds. A barrier for hopping is the highest saddle on the lowest route that was found from the adatom's lowest site to a copy of it, less that site's energy. A structure counts as rearranged, and not as a site, if an atom of the slab has left its place, or if the adatom lies over 2 Å below where it would touch the slab from above (by covalent radii).", "energies_eV": {"barrier for hopping, in the easiest direction": {"r²SCAN+rVV10": 0.322, "rev-vdW-DF2": 0.364, "RPBE": 0.405}, "adsorption energy": {"r²SCAN+rVV10": -4.727, "rev-vdW-DF2": -5.183, "RPBE": -4.245}}, "agreement_between_methods": ["The barrier for hopping spans 0.083 eV among these 3 methods, or 23% of their mean size.", "The adsorption energy spans 0.938 eV among these 3 methods, or 20% of their mean size.", "They agree on the sign of each energy that more than one of them gives."], "rates_per_second": {"about": "At 25, 100, 250 and 400 °C, for crossing one copy of that saddle from the site that its barrier counts from, by transition-state theory with no tunnelling or recrossing. Every method takes r²SCAN+rVV10's prefactors, which treat the adatom alone, on a held slab, as a quantum harmonic oscillator. The prefactors haven't been checked against measurements, and an error of 0.1 eV in a barrier changes a rate 49-fold at 25 °C and 5.6-fold at 400 °C.", "hopping, in the easiest direction": {"prefactor": "4.2e11, 4.2e11, 4.2e11, 4.2e11 (from vibrations of 1.2, 1.2 and 7.6 THz at the site, and 4.0 and 6.2 THz across the saddle)", "r²SCAN+rVV10": "1.5e6, 1.9e7, 3.3e8, 1.6e9", "rev-vdW-DF2": "3.0e5, 5.1e6, 1.3e8, 7.9e8", "RPBE": "6.0e4, 1.4e6, 5.3e7, 3.9e8", "fastest_over_slowest": "25, 13, 6.3, 4.2"}}, "routes_in_r²SCAN+rVV10": {"barrier for hopping, in the easiest direction": "Routes of this height span the whole plane. On the corrected potential one of them has 1 move, of 3.1 Å, and advances by (-3.1, 0.0) Å."}, "sites_and_saddles_in_r²SCAN+rVV10": {"lowest site": {"nearest_neighbours_A": "1 C at 1.88, 4 Ta at 2.91", "height_over_the_clean_slab's_outermost_atom_A": 1.7, "most_displaced_atom_of_the_slab": "C, by 0.18 Å", "adatom's_Bader_charge_e": -0.44, "adatom's_Hirshfeld_moment_muB": 0.0, "change_in_the_work_function_eV": -0.12, "atoms_around_the_adatom_A": "Rh 0.00 0.00 0.00; C 0.00 -0.01 -1.88; Ta -1.61 1.60 -1.82; Ta 1.61 1.60 -1.82; Ta -1.61 -1.62 -1.82; Ta 1.61 -1.62 -1.82; C 0.00 3.15 -1.70; C -3.16 -0.01 -1.70; C 3.16 -0.01 -1.70; C 0.00 -3.16 -1.70; Ta 0.00 -0.01 -3.96"}, "saddle of the hop": {"energy_over_the_lowest_site_eV": 0.322, "nearest_neighbours_A": "2 C at 2.23, 2 Ta at 2.46", "height_over_the_clean_slab's_outermost_atom_A": 1.63, "most_displaced_atom_of_the_slab": "Ta, by 0.14 Å", "adatom's_Bader_charge_e": -0.25, "adatom's_Hirshfeld_moment_muB": 0.0, "change_in_the_work_function_eV": -0.11, "adatom's_rough_share_of_the_motion_along_the_path": 0.96, "atoms_around_the_adatom_A": "Rh 0.00 0.00 0.00; C -1.59 0.00 -1.56; C 1.59 0.00 -1.56; Ta 0.00 1.71 -1.77; Ta 0.00 -1.71 -1.77; C -1.58 -3.17 -1.64; C -1.58 3.17 -1.64; C 1.58 -3.17 -1.64; C 1.58 3.17 -1.64; Ta -3.16 -1.57 -1.79; Ta -3.16 1.57 -1.79; Ta 3.16 -1.57 -1.79; Ta 3.17 1.57 -1.79; C 0.00 -1.59 -3.88; C 0.00 1.59 -3.88"}}, "clean_surface": {"work_function_eV": {"r²SCAN+rVV10": 3.59, "rev-vdW-DF2": 3.88, "RPBE": 3.41}, "top_layer's_d_band_centre_from_the_Fermi_level_eV": {"r²SCAN+rVV10": {"Ta": 0.7}}}, "free_atom": {"moment_muB": {"r²SCAN+rVV10": 3.0, "rev-vdW-DF2": 3.0, "RPBE": 3.0}}, "run_times": ["r²SCAN+rVV10 relaxation of a clean slab (72 atoms): 499 s on 16 vCPUs (AMD EPYC).", "search for sites and paths on the learned potential PET-MAD-S v1.6.0 (73 atoms): 72 s on 8 vCPUs (Intel Xeon).", "r²SCAN+rVV10 single points that steer the search in the DFT code, 3 runs (73 atoms): 165 to 817 s each on 16 vCPUs (Intel Xeon).", "search for sites and paths on the learned potential PET-MAD-S v1.6.0, corrected to the DFT points so far, 3 runs (73 atoms): 82 to 168 s each on 8 vCPUs (AMD EPYC, Intel Xeon).", "r²SCAN+rVV10 points that settle a minimum, and its search for lower states, in the DFT code (73 atoms): 511 s on 16 vCPUs (AMD EPYC).", "r²SCAN+rVV10 points that settle a saddle, and its search for lower states, in the DFT code (73 atoms): 2,010 s on 16 vCPUs (Intel Xeon).", "r²SCAN+rVV10 single point of a clean slab, with the search for lower states, in the DFT code (72 atoms): 606 s on 16 vCPUs (Intel Xeon).", "r²SCAN+rVV10 states of a free atom in the DFT code (1 atoms): 35 s on 8 vCPUs (AMD EPYC).", "r²SCAN+rVV10 single points for the adatom's vibrations in the DFT code, 2 runs (73 atoms): 524 to 1,019 s each on 16 vCPUs (Intel Xeon, Intel Xeon 6975P-C).", "rev-vdW-DF2 relaxation of a clean slab, 2 runs (72 atoms): 44 to 298 s each on 16 vCPUs (AMD EPYC).", "rev-vdW-DF2 single point of a clean slab, with the search for lower states, in the DFT code (72 atoms): 289 s on 16 vCPUs (AMD EPYC).", "rev-vdW-DF2 states of a free atom in the DFT code (1 atoms): 26 s on 8 vCPUs (AMD EPYC).", "rev-vdW-DF2 points that settle a minimum, and its search for lower states, in the DFT code (73 atoms): 417 s on 16 vCPUs (Intel Xeon).", "rev-vdW-DF2 points that settle a saddle, and its search for lower states, in the DFT code (73 atoms): 792 s on 16 vCPUs (Intel Xeon 6975P-C).", "RPBE relaxation of a clean slab, 2 runs (72 atoms): 25 to 300 s each on 16 vCPUs (AMD EPYC).", "RPBE single point of a clean slab, with the search for lower states, in the DFT code (72 atoms): 260 s on 16 vCPUs (AMD EPYC).", "RPBE states of a free atom in the DFT code (1 atoms): 13 s on 8 vCPUs (AMD EPYC).", "RPBE points that settle a minimum, and its search for lower states, in the DFT code (73 atoms): 355 s on 16 vCPUs (AMD EPYC).", "RPBE points that settle a saddle, and its search for lower states, in the DFT code (73 atoms): 462 s on 16 vCPUs (AMD EPYC)."]}